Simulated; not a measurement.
{"formula": "Li3PS4", "space_group": "Pmn2_1", "property": "spontaneous polarisation and its reversal", "method": {"name": "r²SCAN, by the Berry phase along a path from a relaxed non-polar structure, at 0 K", "program": "The DFT code, with our own scripts for that structure, the path, the branch and the barrier", "known_error": "No measurement tests this route's polarisation, but those of 22 ferroelectric phases were typically 28% from the measured ones in our tests."}, "notes": ["The polarisation by this route is the change from the reference, a non-polar structure halfway to the reversed crystal, on the one branch that the Berry phase follows over 11 points of a path from there to the crystal, which are interpolated and not relaxed. It is the charge that this route carries, and one that moves other atoms, or turns whole molecules, can give another size or the opposite sign.", "The reference was relaxed with its symmetry held, and is given with its own axes, origin and order of sites.", "The shifts of the crystal's sites run from the reference to the crystal, and are measured from the mean of the S atoms.", "The reference is the top of the path. Another route could be easier.", "The ideal field comes from the path's steepest slope of the energy against the polarisation, with the whole crystal turning over at once. Real crystals switch at far lower fields, by moving the walls between domains, if they don't break down first.", "Of six far references that were found, DFT was given only the two that a learned potential, PET-OMat, chose after relaxing each itself. No value here is the potential's.", "The remaining notes are on the crystal's structure and ground state.", "The gap in r²SCAN is typically 20 to 30% too narrow, by our tests."], "caution": "Some of these results are doubtful; see the notes after them.", "values": {"spontaneous_polarisation_μC_per_cm2": null, "switching_barrier_upper_bound_meV_per_atom": 227, "polar_well_depth_upper_bound_meV_per_atom": 227, "ideal_switching_field_upper_bound_MV_per_cm": 65.6, "polarisation_by_this_route_μC_per_cm2": 61.7, "its_components_along_the_axes_μC_per_cm2": {"c": -61.7}, "quanta_between_branches_μC_per_cm2": {"c": 31.5}, "shifts_along_the_polarisation_Å": {"Li1": 0.71, "Li2": 0.77, "P": 0.77, "S1": 0.09, "S2": -0.27, "S3": 0.09}, "reference_band_gap_eV": 0.7, "reference_energy_above_the_crystal_meV_per_atom": 227, "reference_structure": {"space_group": "Pmmn", "origin_choice": 2, "cell": {"a": 5.15, "b": 9.001, "c": 6.432}, "sites": [["Li", "2a", 0.25, 0.25, 0.1561], ["Li", "4e", 0.25, 0.0018, 0.6969], ["P", "2b", 0.25, 0.75, 0.1651], ["S", "2a", 0.25, 0.25, 0.7951], ["S", "2b", 0.25, 0.75, 0.8456], ["S", "4e", 0.25, 0.5481, 0.3077]]}}, "structure": {"cell": {"a": 7.732, "b": 6.578, "c": 6.188}, "sites": [["Li", "2a", 0, 0.1467, 0], ["Li", "4b", 0.2435, 0.3162, 0.4904], ["P", "2a", 0, 0.8181, 0.4898], ["S", "2a", 0, 0.1117, 0.6001], ["S", "2a", 0, 0.8096, 0.1583], ["S", "4b", 0.2177, 0.6727, 0.5993]], "relaxed_in": "r²SCAN", "starting_structure": "a calculated one from the Materials Cloud three-dimensional crystals database, as copied in the data set Massive Atomic Diversity"}, "ground_state": {"method": "r²SCAN", "program": "dft", "energy_above_hull_meV_per_atom": 0, "magnetic_order": "none"}, "notes_on_the_results": {"notes": ["The polarisation is given as this route's and not as the crystal's, since the route breaks covalent bonds of P and S, and so doesn't show that a field could reverse the crystal.", "The path has a gap at every point that was calculated.", "The search went on to far references, which take a large shear, or a shift of over 1.2 Å for some atom or 0.56 Å as a root mean square. Their paths' values are printed only for comparison, since a real crystal may well not switch by so long a route.", "A far one, in space group Cmcm, lies 256 meV per atom above the crystal. Its unrelaxed path's barrier is 256 meV per atom, and it carries 61.7 μC/cm².", "A far one, in space group I4/mmm, lies 404 meV per atom above the crystal. It gives no polarisation, since it has no gap, or one under 0.15 eV, in r²SCAN (whose gaps are usually too narrow)."]}, "run_times": {"this_property": ["r²SCAN relaxation, 3 runs (16 atoms): from 18 s (36 k-points, 11 steps) to 34 s (32 k-points, 13 steps) on 4 vCPUs (AMD EPYC), summing to 77 s.", "r²SCAN relaxation, 4 runs (16 atoms): from 7 s (64 k-points, 5 steps) to 13 s (392 k-points, 4 steps) on 16 vCPUs (AMD EPYC), summing to 36 s.", "r²SCAN single point, 2 runs (16 atoms): 10 s (120 k-points) and 12 s (128 k-points) on 4 vCPUs (AMD EPYC).", "r²SCAN single point with band energies, 2 runs (16 atoms): 11 s (72 k-points, bands at 111 k-points) and 13 s (80 k-points, bands at 86 k-points) on 16 vCPUs (AMD EPYC).", "r²SCAN single point with band energies, 4 runs (16 atoms): from 9 s (72 k-points, bands at 10 k-points) to 13 s (80 k-points, bands at 27 k-points) on 4 vCPUs (AMD EPYC), summing to 44 s.", "r²SCAN single point with Berry-phase polarisation, 24 runs (16 atoms): from 24 s (240 k-points) to 66 s (288 k-points) on 16 vCPUs (AMD EPYC), summing to 15 min.", "The learned potential PET-OMat, screening of polarisation-switching paths (16 atoms, 6 paths): 32 s on 4 vCPUs (AMD EPYC).", "Together these used 4.5 vCPU-hours."]}}